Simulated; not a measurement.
{"formula": "CdGeO3", "space_group": "Pnma", "property": "orbital make-up of the electronic states", "method": {"name": "r²SCAN, with Löwdin's projections of the states", "program": "our DFT code", "known_error": "In our tests on 61 crystals, our DFT code and VASP agreed within 0.05 eV on a centre and 1 point on a share nine times in ten, but another choice of orbitals often changes a share by 10 to 60% of itself, and typically moves a centre by 0.1 eV, or by 0.3 for an early metal's d and 0.7 for a metal's p."}, "notes": ["Our DFT code projects the states on free atoms' orbitals, made orthogonal by Löwdin's method, and our own script averages over energy, so counts and shares are approximate.", "A shell's centre is the mean energy of the middle 80% of its filled states, over all its element's atoms, and its marks are the means around their 10% and 90% points. Its count includes its share of the bonds, so a formally empty shell has one too.", "What a shell has below the lowest energy that is counted, as in the 2s bands of N, O and F, is left out, so its count can be short.", "In our tests against measurement (in arXiv:1505.05245 and arXiv:2007.11150), r²SCAN put the d states of Zn and Cd 1.6 to 3.2 eV too high.", "Energies are from the valence-band top, and states are counted down to −12 eV, or −17 for Cd 4d and Ge 4s. A shell may have gaps between its marks, so its centre is a mean and needn't be a level. Weight in a distant band can pull a mark far out, and the centre too.", "The shares of the highest filled and the lowest empty state are means over any states that are degenerate with them. Those within 0.3 eV can differ, since a flatter band nearby can outweigh that state.", "The remaining notes are on the crystal's structure and ground state.", "The gap of an oxide of Zn, Cd, In or tetravalent Sn in r²SCAN is often half the real one."], "caution": "Some of these results are doubtful; see the notes after them.", "structure": {"cell": {"a": 5.279, "b": 7.445, "c": 5.225}, "sites": [["Cd", "4c", 0.0346, 0.25, 0.492], ["Ge", "4a", 0, 0, 0], ["O", "4c", 0.4746, 0.25, 0.5874], ["O", "8d", 0.2106, 0.5459, 0.7069]], "relaxed_in": "r²SCAN", "starting_structure": "a calculated one from the Materials Project"}, "values": {"filled_shells": {"Cd 4d": {"electrons_per_atom": 9.9, "centre_eV": -6.34, "lower_mark_eV": -7.0, "upper_mark_eV": -4.4}, "Ge 4s": {"electrons_per_atom": 0.6, "centre_eV": -8.1, "lower_mark_eV": -9.8, "upper_mark_eV": -4.5}, "Ge 4p": {"electrons_per_atom": 1.0, "centre_eV": -5.19, "lower_mark_eV": -7.8, "upper_mark_eV": -2.7}, "O 2p": {"electrons_per_atom": 5.1, "centre_eV": -2.69, "lower_mark_eV": -6.8, "upper_mark_eV": -0.6}}, "shares_within_0.3_eV_of_the_valence_band_top_percent": {"O 2p": 93, "Cd 4d": 5, "the rest": 1}, "shares_within_0.3_eV_of_the_conduction_band_bottom_percent": {"Ge 4s": 35, "O 2p": 14, "Ge 4p": 1, "the rest": 50}, "shares_of_the_highest_filled_state_percent": {"O 2p": 94, "Cd 4d": 5, "the rest": 1}, "shares_of_the_lowest_empty_state_percent": {"Ge 4s": 35, "O 2p": 9, "the rest": 56}}, "ground_state": {"method": "r²SCAN", "program": "our DFT code", "energy_above_hull_meV_per_atom": 82, "magnetic_order": "none"}, "notes_on_the_results": {"notes": ["The rest of the states lies in shells that aren't named, such as most elements' outer s, or in no orbital, as between the atoms. At the conduction-band bottom it is so large that the named shells are a poor description. Most metals' empty p shells aren't projected on, so their neighbours' counts and shares take in part of that weight.", "The remaining notes are on the crystal's structure and ground state.", "Another structure of this formula, one from the Materials Project in space group I4_1/a, lies 77 meV per atom below the crystal."]}, "run_times": {"this_property": ["Our DFT code, r²SCAN single point with density of states (20 atoms, 100 k-points, 968-point k-mesh for the density of states): 23 s on 16 vCPUs (AMD EPYC)."]}}